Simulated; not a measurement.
{"formula": "Rb2KPaSe4", "space_group": "P2/m", "property": "spin–orbit splittings at the band edges", "method": {"name": "r²SCAN with spin–orbit coupling", "program": "dft", "known_error": "In our tests on 11 semiconductors with no atom heavier than tellurium, r²SCAN's split-off energies were typically 5% under the measured ones (in Carrier and Wei, arXiv:cond-mat/0403409), while its gaps are usually too narrow, and its spin splittings have had only one test against measurement (Sakano et al., arXiv:1205.3005)."}, "notes": ["The bands, and so the gap, were made self-consistent with spin–orbit coupling, with no atom moved.", "The crystal has an inversion, which with time reversal keeps every level twofold, so no band's spins are split.", "Coordinates of k are in the reciprocal axes of the conventional cell.", "The remaining notes are on the crystal's structure and ground state.", "Few compounds of Pa have been made, so a missing competing phase is likelier than usual.", "The gap in r²SCAN+rVV10 is typically 20 to 30% too narrow, by our tests.", "With spin–orbit coupling a gap in r²SCAN+rVV10 is usually too narrow, so it needn't be nearer the real one than the gap without."], "values": {"r²SCAN_gap_without_the_coupling_eV": 1.39, "r²SCAN_gap_with_the_coupling_eV": 1.12, "valence_top_at": "zone-boundary point k = (0.5, 0, −0.5)", "conduction_bottom_at": "zone-boundary point k = (0.5, 0.5, 0)", "valence_spin_splitting_meV": 0, "valence_spin_splitting_coefficient_α_eV_Å": 0, "conduction_spin_splitting_meV": 0, "conduction_spin_splitting_coefficient_α_eV_Å": 0}, "structure": {"cell": {"a": 7.877, "b": 4.364, "c": 8.149, "beta": 107.56}, "sites": [["Rb", "1a", 0, 0, 0], ["Rb", "1e", 0.5, 0.5, 0], ["K", "1f", 0, 0.5, 0.5], ["Pa", "1g", 0.5, 0, 0.5], ["Se", "2m", 0.286, 0, 0.7016], ["Se", "2n", 0.2985, 0.5, 0.3043]], "relaxed_in": "r²SCAN+rVV10", "starting_structure": "a calculated one from the Alexandria database"}, "ground_state": {"method": "r²SCAN+rVV10", "program": "dft", "energy_above_hull_meV_per_atom": 27, "magnetic_order": "none"}, "notes_on_the_results": {"notes": ["Without the coupling, the conduction edge at the zone-boundary point k = (0.5, 0.5, 0) has three levels within 212 meV. With it, the second pair of levels there lies 416 meV higher than the first, and the third 683 meV higher. The closest fit to one threefold level has a split-off energy of 523 meV. That doesn't count as a value, since they may be unrelated f levels of Pa.", "Without the coupling, the valence edge isn't a threefold level that lies clear of the other bands, so it gets no split-off energy."]}, "run_times": {"this_property": ["r²SCAN single point, 2 runs (8 atoms): 9 s (36 k-points) and 24 s (144 k-points) on 4 vCPUs (Intel Xeon).", "r²SCAN single point with band energies, 3 runs (8 atoms, 36 k-points): from 17 s (bands at 33 k-points) to 21 s (bands at 97 k-points) on 4 vCPUs (Intel Xeon), summing to 56 s.", "r²SCAN+SOC single point with band energies (8 atoms, 36 k-points, with a search for the band edges over many further k-points): 18 s on 16 vCPUs (Intel Xeon).", "Together these used 11 vCPU-minutes."]}}